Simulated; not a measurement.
{"formula": "RbCON4H", "space_group": "P-1", "property": "lattice thermal conductivity", "of": {"temperature_K": 300}, "method": {"name": "the phonons' Boltzmann equation with three-phonon, four-phonon and isotope scattering, and wave-like tunnelling between branches, on forces from r²SCAN", "program": "The DFT code, phono3py 4.13 and FourPhonon 1.3, with our own scripts for the force constants", "known_error": "In our tests near 300 K, some in PBEsol, crystals that were too anharmonic for this method or had imaginary modes came out at 0.3 to 4 times the measured value."}, "notes": ["An element's sites are numbered in the order in which the structure lists them.", "Wavevectors q are in the reciprocal axes of the conventional cell.", "The remaining notes are on the crystal's structure and ground state.", "The gap in r²SCAN is typically 20 to 30% too narrow, by our tests."], "caution": "Some of these results are doubtful; see the notes after them.", "structure": {"cell": {"a": 4.915, "b": 7.229, "c": 7.417, "alpha": 64.48, "beta": 72.08, "gamma": 89.65}, "sites": [["Rb", "2i", 0.1151, 0.4226, 0.2714], ["C", "2i", 0.3817, 0.9154, 0.7825], ["O", "2i", 0.3362, 0.7252, 0.8359], ["N", "2i", 0.1853, 0.0505, 0.7544], ["N", "2i", 0.3093, 0.2421, 0.6971], ["N", "2i", 0.37, 0.9677, 0.2603], ["N", "2i", 0.4257, 0.7722, 0.3104], ["H", "2i", -0.0289, 0.0243, 0.7644]], "relaxed_in": "r²SCAN", "starting_structure": "a measured one from the Crystallography Open Database"}, "values": {"conductivity_W_per_m_K": null}, "ground_state": {"method": "r²SCAN", "program": "dft", "energy_above_hull_meV_per_atom": 208, "magnetic_order": "none"}, "notes_on_the_results": {"notes": ["The conductivity isn't settled, since the calculation gives its phonons a mean width of 25.0% of their frequencies, counting none as over 100%, which is too wide for the method, whose limit is 8%. That width may be the method's error, since the crystal has stiff bonds, with phonons up to 2967 cm⁻¹, and where such bonds swing, as in a molecular ion, this method can overstate four-phonon scattering. Without four-phonon scattering, whose calculated rates are unsure once they are so high, the mean width would be 3.9%. The fitted force constants give no imaginary phonon.", "The solution itself came to 0.74 W/(m K), as a mean over directions. That and the figures below may be far off, and count as no values. In our tests, crystals that were too anharmonic mostly came out at 0.4 to 0.9 times their measured conductivities, but CuI at 4 times. The force constants were fitted to the forces in 142 randomly displaced supercells, with Born charges found by perturbation theory with r²SCAN.", "By direction, the solution came to 1.20 W/(m K) along a, 0.77 along b and 0.32 along c, and its principal values are 0.20, 0.80 and 1.21. The lowest lies 14° from the normal to a and b.", "The heat capacity is 1.53 MJ/(m³ K). In displacements as large as classical thermal motion's, the cubic forces are 11% of the harmonic ones. The strongest bonds set that figure, which says little of a loosely held atom. Over all the modes, most of which carry little heat, the phonons' widths are on average 25.0% of their frequencies, and would be 3.9% without four-phonon scattering. Four-phonon collisions make 50% of the scattering of those that carry the heat.", "Half of the heat is carried by phonons below 46 cm⁻¹, and nine tenths below 179, in a spectrum that reaches 2967 and whose widest gap runs from 1731 to 2852. Half is carried by free paths of over 1.9 nm, in modes that hold 2.5% of the heat capacity. Half is carried by phonons that are faster than 2.1 km/s, and half by those that live longer than 1.3 ps. These medians follow whichever modes still carry the heat, so more scattering can raise them. Those figures are of the mean over directions. In the worst one, half of the heat is carried by modes that hold 0.95% of the heat capacity, and the carriers' velocities have a median component that way of 0.84 km/s, and their lifetimes a median of 1.2 ps. In the best, those are 2.5%, 2.1 km/s and 0.73 ps.", "By frequency, in steps of 20 cm⁻¹ from zero, the shares of the heat are 15, 23, 24, 7, 8, 2, 2, 2, 8 and 5%, with 5% above 200. By branch, counted from the lowest at each wavevector, the first 6 carry 10, 24, 20, 7, 5 and 2%, and the other 42 together 32%.", "These are the 8 modes with the largest shares of the heat on this mesh of 441 wavevectors, each with its number of equivalent wavevectors, its frequency, speed and lifetime, and their joint share: branch 2 at q = (0, 0, 1/7), ×2, 10 cm⁻¹, 2.8 km/s, 13 ps, 5.0%; branch 3 at q = (0, 1/7, 1/7), ×2, 22 cm⁻¹, 3.3 km/s, 6.9 ps, 3.6%; branch 3 at q = (1/9, 0, 0), ×2, 43 cm⁻¹, 4.5 km/s, 2.8 ps, 3.0%; branch 3 at q = (0, 1/7, 0), ×2, 28 cm⁻¹, 3.7 km/s, 3.8 ps, 2.5%; branch 3 at q = (1/9, 0, 1/7), ×2, 42 cm⁻¹, 4.1 km/s, 2.4 ps, 2.1%; branch 2 at q = (0, 1/7, 0), ×2, 16 cm⁻¹, 2.2 km/s, 6.3 ps, 1.5%; branch 2 at q = (1/9, 0, 0), ×2, 16 cm⁻¹, 2.3 km/s, 4.9 ps, 1.4%; branch 3 at q = (1/9, −1/7, 0), ×2, 46 cm⁻¹, 3.9 km/s, 1.9 ps, 1.3%. The modes nearest Γ also stand for the longer waves that the mesh misses, so their shares, and those of the lowest frequencies, depend on the mesh. The four-phonon rates are sampled at random, so the lifetime and share of a mode that is scattered mostly that way can be far off.", "It would be 77% higher without four-phonon scattering, the same with one isotope of each element, and 1% lower by relaxation times, which treat every collision as resisting the flow. Tunnelling between modes gives 58% of it, or 0.43 W/(m K), which is left out of the shares of the heat above. Our own correction for the longest sound waves, which phono3py's mesh samples poorly, gives 5% of the conductivity. In grains of 100 nm, whose walls scatter every phonon, it is 0.72 W/(m K), or 97% as much. That includes 0.43 W/(m K) of tunnelling, which was calculated again with the walls' scattering added to the modes' widths. Of the heat in those grains, tunnelling aside, half is carried below 49 cm⁻¹ and nine tenths below 180, and the lowest three branches carry 51%. With tunnelling, the conductivity within such a grain is 1.19 W/(m K) along a, 0.74 along b and 0.31 along c. Tunnelling isn't calculated again for the mean values without four-phonon scattering and with one isotope of each element, but is held at 0.43 W/(m K).", "By the fitted force constants, the lowest optical mode at Γ is 43 cm⁻¹, with 48% of its kinetic energy on Rb and 37% on N (10% on N2); and the lowest mode of the waves that double the cell, at q = (0, 1/2, 0), is 21 cm⁻¹, moving the atoms mostly along c, with 68% of its kinetic energy on Rb, 17% on N and 14% on O. Under 40 cm⁻¹ the fit can be off by tens of cm⁻¹, and can hide a weak instability. A mode can be low because its atoms are heavy, so these shares needn't show which atom is held most loosely.", "At 300 K its phonons are strongly damped. Heat then also shifts their frequencies, which is left out, and can change the value by a third or more. The widths and the four-phonon share may be too high, and the conductivity too low, since the crystal has stiff bonds, with phonons up to 2967 cm⁻¹, and where such bonds swing, as in a molecular ion, this method can overstate four-phonon scattering. Hydrogen's zero-point motion is large, and its effect on the force constants is left out. In our test, r²SCAN gave LiH 1.5 times its measured conductivity, and NaH 3 times a pressed pellet's.", "In its harmonic spectrum, by frozen waves, a mode at Γ or on the zone's boundary is too soft, beside the calculation's noise, to be sure of its frequency or that it's real."]}, "run_times": {"this_property": ["Drawing of randomly displaced supercells: 2 s on 4 vCPUs (AMD EPYC).", "r²SCAN single point, 72 runs: from 4 s (80 atoms, 4 k-points) to 23 s (80 atoms, 6 k-points) on 16 vCPUs, summing to 11 min.", "r²SCAN single point, 74 runs: from 5 s (48 atoms, 4 k-points) to 18 s (48 atoms, 2×2×2 k-mesh) on 4 vCPUs (AMD EPYC), summing to 11 min.", "r²SCAN DFPT permittivity and Born charges with their ground state (16 atoms, 45 k-points, further k-points of its own for the field's response): 10 s on 16 vCPUs (Intel Xeon).", "phono3py and FourPhonon, phonon Boltzmann transport with three-phonon scattering and randomly sampled four-phonon processes, after a fit of force constants to given forces (16 atoms, 441 three-phonon q-points): 12 min on 16 vCPUs (AMD EPYC).", "Together these used 7.0 vCPU-hours."]}}